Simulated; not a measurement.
{"formula": "BaIrGa3", "space_group": "P-1", "property": "Mössbauer parameters", "of": {"nucleus": "193Ir"}, "method": {"name": "r²SCAN", "program": "dft", "known_error": "These runs use's own PAW data, which differ from the ground state's."}, "notes": ["Spin–orbit coupling is left out, which can move the gradients at and beside Ir. In our tests it moved some heavy elements' by next to nothing, and Bi's in Bi₂Se₃ by over half."], "caution": "The crystal's structure or ground state is in some doubt; see the notes after the results.", "values": {"sites": {"Ir": {"isomer_shift_mm_per_s": 0.15, "quadrupole_splitting_mm_per_s": 2.53, "Vzz_1e21_V_per_m2": 16.2, "asymmetry": 0.29, "Vzz_axis": "at 18° to its shortest bond (to Ga)"}}}, "structure": {"cell": {"a": 4.92, "b": 6.915, "c": 7.47, "alpha": 76.52, "beta": 77.75, "gamma": 89.2}, "sites": [["Ba", "2i", 0.3774, 0.1738, 0.2658], ["Ir", "2i", 0.0826, 0.6961, 0.2029], ["Ga", "1a", 0, 0, 0], ["Ga", "1c", 0, 0.5, 0], ["Ga", "2i", 0.1991, 0.5953, 0.5382], ["Ga", "2i", 0.4331, 0.3092, 0.7596]], "relaxed_in": "r²SCAN", "starting_structure": "a calculated one from the Alexandria database"}, "ground_state": {"method": "r²SCAN", "program": "dft", "energy_above_hull_meV_per_atom": 45, "magnetic_order": "none"}, "notes_on_the_results": {"notes": ["The parameters are for atoms at rest. Velocities are for the γ ray of 73 keV. The splitting has the sign of eQVzz, for the ground level's tabulated quadrupole moment Q of +751 mb (Stone, IAEA, INDC(NDS)-0833, 2021).", "By Löwdin's projections in the DFT code, Ir's d orbitals hold 8.07 electrons, and dxy + dx²−y² − (dxz + dyz)/2 − dz² is −0.01, with z along the axis of Vzz. These counts move charge from anions to cations, so they compare only between sites with like neighbours, and to about 0.03 electron. A positive imbalance makes Vzz more positive, but uneven p orbitals, which aren't counted, often outweigh it.", "The isomer shift is against Ir metal, from the density at the nucleus by a straight line that is fitted to the measured shifts of 7 sites. So few sites make the known error itself unsure, and five of them are complex ions, which we calculated in salts of our own choice.", "The remaining notes are on the crystal's structure and ground state.", "Another structure of this formula, one from OQMD in space group Imma, lies 45 meV per atom below the crystal."]}, "run_times": {"this_property": ["r²SCAN single point with electric field gradients (10 atoms, 1,764 k-points): 51 s on 16 vCPUs (Intel Xeon).", "r²SCAN single point with electric field gradients on a coarser k-mesh as a check (10 atoms, 840 k-points): 68 s on 16 vCPUs (Intel Xeon).", "r²SCAN single point (10 atoms, 396 k-points): 34 s on 16 vCPUs (Intel Xeon).", "Together these used 41 vCPU-minutes."]}}